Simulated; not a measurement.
{"formula": "Ce7Pt3", "space_group": "P6_3mc", "property": "magnetic ground state among collinear orders", "method": {"name": "r²SCAN", "program": "dft", "known_error": "On compounds of Ce, Yb and the actinides in our tests, it told rightly whether a magnet has a net moment or is an antiferromagnet in 29 of 41, and gave moments to 30 of 43 that have no magnetic order. Its competing phases and elements may have used any of our builds. Put on one zero, their energies agreed within 0.13 meV per atom in nine of ten, but about one magnetic run in fifty ended in another state."}, "notes": ["The moments are spins alone, and a site's is that within a sphere whose radius is about 0.4 of its atom's shortest bond.", "A label such as Ce1 counts that element's sites, in the structure's order.", "The values with spin–orbit coupling rest on a further run, with no atom moved and the spins started along c. All the others leave it out. A small change in Ce's spin doesn't show that the coupling matters little.", "r²SCAN leaves the 4f electron of trivalent Ce at the Fermi level, which can make an insulator a metal. A partly filled 4f shell has several states in r²SCAN, and a calculation can end in one that is up to 0.1 eV per atom above the lowest.", "r²SCAN can give a metal moments that are too large, or that the real one lacks, and can choose the wrong order.", "The moment on Ce is the spin alone, without the orbital moment, which opposes the spin and is usually larger."], "caution": "Some of these results are doubtful; see the notes after them.", "values": {"magnetic_order": "antiferromagnetic", "kind_of_order_is_decided_in_this_method": false, "net_moment_μB_per_formula_unit": 0.0, "site_moments_μB": {"Ce1": [0.96, -0.96], "Ce2": [1.02, -1.02], "Ce3": [0.99, -0.99]}, "with_spin_orbit": {"sizes_of_spin_moments_μB": {"Ce": 0.97}}, "without_it_on_the_same_k_points": {"sizes_of_spin_moments_μB": {"Ce": 1.0}}, "list_of_orders": [{"order": "the ground state's order (spins opposed in 1/3 of the Ce3–Ce3 pairs at 3.46 Å, 2/3 of the Ce1–Ce3 pairs at 3.56 Å, 1/3 of the Ce2–Ce3 pairs at 3.68 Å and 2/3 at 3.84 Å)", "energy_meV_per_magnetic_atom": -2.3}, {"order": "spins opposed in 1/3 of the Ce3–Ce3 pairs at 3.46 Å, 2/3 of the Ce1–Ce3 pairs at 3.56 Å, half of the Ce2–Ce3 pairs at 3.68 Å and 2/3 at 3.84 Å", "energy_meV_per_magnetic_atom": -1.0}, {"order": "spins opposed in 1/3 of the Ce3–Ce3 pairs at 3.46 Å, 2/3 of the Ce1–Ce3 pairs at 3.56 Å, half of the Ce2–Ce3 pairs at 3.68 Å and half at 3.84 Å", "energy_meV_per_magnetic_atom": -0.3}, {"order": "spins opposed in none of the Ce3–Ce3 pairs at 3.46 Å, all of the Ce1–Ce3 pairs at 3.56 Å, none of the Ce2–Ce3 pairs at 3.68 Å and none at 3.84 Å", "energy_meV_per_magnetic_atom": 0}, {"order": "spins opposed in all of the Ce3–Ce3 pairs at 3.46 Å, 2/3 of the Ce1–Ce3 pairs at 3.56 Å, 1/3 of the Ce2–Ce3 pairs at 3.68 Å and 2/3 at 3.84 Å", "energy_meV_per_magnetic_atom": 2.1}]}, "structure": {"cell": {"a": 10.162, "c": 6.37}, "sites": [["Ce", "2b", "1/3", "2/3", 0], ["Ce", "6c", 0.1277, 0.8723, 0.2089], ["Ce", "6c", 0.463, 0.537, 0.5018], ["Pt", "6c", 0.1893, 0.8107, 0.7559]], "relaxed_in": "r²SCAN", "starting_structure": "a calculated one from the Materials Project"}, "ground_state": {"method": "r²SCAN", "program": "dft", "energy_above_hull_meV_per_atom": 0}, "notes_on_the_results": {"notes": ["By their coarse meshes of k-points, the list's energies can be several meV off.", "Learned potentials relaxed some other structures of this formula and put them higher, and DFT didn't calculate them, so one may still be lower.", "The magnetic order is undecided, since the lowest states are too close to rank with confidence. One of them has a net moment of 6.2 μB per formula unit, and the values are for another. Spins are opposed in 1/3 of the Ce3–Ce3 pairs at 3.44 Å and in 2/3 of the Ce1–Ce3 pairs at 3.59 Å.", "This is the lowest state found from 68 collinear starts. The list's distances and energies, per Ce, are from rougher runs with fewer k-points, on the structure relaxed from parallel spins. With the full k-points, and relaxed only where that promised a gain, this state lies 4.1 meV per Ce below parallel spins. The list leaves out further states, from +0.2 up.", "In its magnetic order, a distortion strains the crystal by up to 0.3% and shifts atoms by up to 0.05 Å, which is averaged out in the structure that is given."]}}